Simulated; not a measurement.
{"formula": "MnRh2Ga3", "space_group": "P4/mmm", "property": "plasma frequency and Fermi velocity", "method": {"name": "r²SCAN", "program": "The DFT code and BoltzTraP2 26.3.1", "known_error": "In our tests on 28 metals, its plasma frequencies missed the measured ones by 13% in the median and were mostly too high, most of all in the magnets Fe and FeSn, at 1.7 and 2.6 times the measured."}, "notes": ["BoltzTraP2 interpolated the bands from 816 irreducible k-points. The sums over the Fermi surface are at 300 K, without spin–orbit coupling. The plasma frequency is Drude's, unscreened. All electrons are taken to have one mean free path λ, which isn't calculated. Correlations that make electrons heavier are left out.", "These are the figures of the magnetic order that is given, and can change much with that order.", "The remaining notes are on the crystal's structure and ground state.", "r²SCAN can give a metal moments that are too large, or that the real one lacks, and can choose the wrong order."], "structure": {"cell": {"a": 2.938, "c": 9.516}, "sites": [["Mn", "1a", 0, 0, 0], ["Rh", "2g", 0, 0, 0.3382], ["Ga", "1d", 0.5, 0.5, 0.5], ["Ga", "2h", 0.5, 0.5, 0.1731]], "relaxed_in": "r²SCAN", "starting_structure": "a calculated one from the Alexandria database"}, "values": {"plasma_frequency_eV": 3.73, "rms_fermi_velocity_1e5_m_per_s": 5.34, "resistivity_times_mean_free_path_1e-16_ohm_m2": 20.1, "lowest_plasma_frequency_eV": 3.61, "highest_plasma_frequency_eV": 3.79, "resistivity_times_mean_free_path_along_best_axis_1e-16_ohm_m2": 18.9, "resistivity_times_mean_free_path_along_worst_axis_1e-16_ohm_m2": 22.9}, "ground_state": {"method": "r²SCAN", "program": "dft", "energy_above_hull_meV_per_atom": 50, "magnetic_order": "antiferromagnetic"}, "notes_on_the_results": {"notes": ["The plasma frequency is 3.79 eV in the ab plane and 3.61 along c, with a root mean square of 3.73. On their own k-mesh, these sums have 0.26 states per eV and atom at the Fermi level.", "The resistivity times λ is 18.9 × 10⁻¹⁶ Ω m² in the ab plane and 22.9 along c, with a harmonic mean of 20.1."]}, "run_times": {"this_property": ["r²SCAN single point with band energies, 8 runs (12 atoms, 576 k-points, spin-polarised): from 9 s (bands at 63 k-points) to 40 s (bands at 320 k-points) on 16 vCPUs, summing to 3.7 min.", "BoltzTraP2, band interpolation and Boltzmann transport, 4 runs (12 atoms, 20 bands): from 4 s (63 irreducible k-points) to 13 s (816 irreducible k-points) on 4 vCPUs (AMD EPYC), summing to 32 s.", "Together these used 61 vCPU-minutes."]}}